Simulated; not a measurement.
{"formula": "Rh4Ga21", "space_group": "Cmce", "property": "relaxed structure and formation energy", "method": {"name": "r²SCAN", "program": "dft", "known_error": "On alloys and other crystals with few anions or none in our tests, it missed measured formation enthalpies by 0.05 eV per atom and volumes by 1.5% on average. Its competing phases and elements may have used any of our builds. Put on one zero, their energies agreed within 0.13 meV per atom in nine of ten, but about one magnetic run in fifty ended in another state."}, "notes": ["A learned potential took the relaxation's first steps, and DFT finished it. No distortion of lower symmetry was looked for, except any that an order of spins or orbitals brings, so the crystal may be unstable against one.", "The hull is built from a list of measured and predicted phases of these elements, in the same method. Most of those were relaxed by a learned potential and then loosely by DFT, which in a few left the potential's cell as it was.", "In our tests the cohesive energies of 22 transition metals missed by 0.4 eV per atom on average, and a compound carries its elements' errors in proportion.", "The states at the Fermi level are averaged over about 0.1 eV.", "A label such as Rh1 counts that element's sites, in the structure's order.", "The formation energy is relative to fcc Rh and α-Ga.", "Our list of phases has no other structure of this formula, so none was compared."], "structure": {"cell": {"a": 39.87, "b": 6.467, "c": 6.47}, "sites": [["Rh", "8d", 0.0605, 0, 0], ["Rh", "8d", 0.1818, 0, 0], ["Ga", "4a", 0, 0, 0], ["Ga", "8d", 0.1207, 0, 0], ["Ga", "8d", 0.243, 0, 0], ["Ga", "16g", 0.0346, 0.1476, 0.3525], ["Ga", "16g", 0.0854, 0.1501, 0.65], ["Ga", "16g", 0.1528, 0.1466, 0.6457], ["Ga", "16g", 0.2031, 0.1569, 0.3427]], "relaxed_in": "r²SCAN", "before_relaxation": {"source": "a calculated one from the Materials Project", "space_group": "Cmce", "cell": {"a": 40.57, "b": 6.566, "c": 6.571}, "sites": [["Rh", "8d", 0.0604, 0, 0], ["Rh", "8d", 0.1819, 0, 0], ["Ga", "4a", 0, 0, 0], ["Ga", "8d", 0.1207, 0, 0], ["Ga", "8d", 0.2433, 0, 0], ["Ga", "16g", 0.0341, 0.1483, 0.352], ["Ga", "16g", 0.0859, 0.1486, 0.6484], ["Ga", "16g", 0.1528, 0.1456, 0.6447], ["Ga", "16g", 0.204, 0.1611, 0.3393]]}}, "values": {"formation_energy_eV_per_atom": -0.308, "energy_above_hull_meV_per_atom": 0, "cohesive_energy_eV_per_atom": 3.56, "band_gap_eV": 0.0, "states_at_fermi_level_per_eV_per_atom": 0.23, "unenhanced_sommerfeld_coefficient_mJ_per_K2_per_mol_of_atoms": 0.53, "density_g_per_cm3": 7.47, "volume_Å3_per_atom": 16.68, "magnetic_order": "none", "dimensions_of_bonding": 3, "is_polar": false, "nearest_neighbours_Å": {"Rh–Ga": 2.4, "Ga–Ga": 2.58}, "neighbours": {"Rh1 and Rh2": "10 Ga at 2.40 to 2.74 Å", "Ga1 and Ga2": "2 Rh at 2.40 to 2.44 Å (180° apart) and 8 Ga at 2.78 to 2.84 Å", "Ga3": "1 Rh at 2.44 Å and 6 Ga (2 at 2.58, 2 at 2.91 and 2 at 2.92 Å)", "Ga4, Ga5 and Ga7": "2 Rh at 2.58 to 2.68 Å and 7 Ga at 2.58 to 2.92 Å", "Ga6": "7 Ga at 2.67 to 2.81 Å and 2 Rh at 2.73 and 2.74 Å"}, "lowest_mixture_of_other_formulas": [{"formula": "Rh3Ga16", "space_group": "Ccce", "share_of_atoms": 0.76, "formation_energy_eV_per_atom": -0.303, "structure_is_from": "the Materials Project"}, {"formula": "RhGa5", "space_group": "I4/mcm", "share_of_atoms": 0.24, "formation_energy_eV_per_atom": -0.317, "structure_is_from": "Alexandria"}], "energy_above_that_mixture_meV_per_atom": -1}, "notes_on_the_results": {"notes": ["The relaxed crystal is itself among the listed phases, one from the Materials Project, and the Materials Project or the COD lists a sample in its space group.", "No moments survive from a start with parallel spins."]}, "run_times": {"relaxation_and_ground_state": ["The learned potential PET-MAD, first guess at the structure, which DFT may not use (50 atoms): 16 s on 4 vCPUs (AMD EPYC).", "r²SCAN single point, 4 runs (50 atoms): from 18 s (60 k-points, light settings) to 53 s (60 k-points, spin-polarised, light settings) on 16 vCPUs (AMD EPYC), summing to 2.3 min.", "r²SCAN relaxation (50 atoms, 60 k-points, 4 steps): 51 s on 16 vCPUs (AMD EPYC).", "r²SCAN single point with band energies (50 atoms, 72 k-points, bands at 60 k-points): 74 s on 16 vCPUs (AMD EPYC).", "Together these used 71 vCPU-minutes."]}}